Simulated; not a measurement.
{"formula": "LiAlSi2O6·H2O", "space_group": "P1", "property": "dielectric response", "method": {"name": "r²SCAN perturbation theory, at 0 K", "program": "dft"}, "notes": ["Harmonic stretches of bonds to H lie several per cent above the real ones.", "Any group that turns in the real crystal, and would add to the static permittivity, is held here in one orientation.", "The indices and the reflectance, at normal incidence, hold well below the gap and above the vibrations, and the polarisability is by Clausius and Mossotti's relation. A single permittivity is a mean over directions, and the single index and the reflectance follow from the mean electronic permittivity. The principal indices are listed lowest first, and the birefringence is their spread.", "Tensors have x along a and y in the plane of a and b, and a Born tensor is that of the atom at its site's listed position, with a row for each direction of the field. An element's sites are numbered in the structure's order.", "The listed frequencies are harmonic, at Γ and transverse, with each degenerate set given once. Stability away from Γ wasn't calculated.", "The static permittivity is for a cell that keeps its shape, so it leaves out any part from a piezoelectric strain.", "The remaining notes are on the crystal's structure and ground state.", "The gap in r²SCAN is typically 20 to 30% too narrow, by our tests."], "caution": "The crystal's structure or ground state is in some doubt; see the notes after the results.", "structure": {"cell": {"a": 4.932, "b": 7.627, "c": 8.593, "alpha": 114.5, "beta": 90.02, "gamma": 90.13}, "sites": [["Li", "1a", 0, 0, 0], ["Li", "1a", 0.4977, 0.7185, 0.386], ["Al", "1a", 0.0086, 0.9348, 0.3195], ["Al", "1a", 0.496, 0.9648, 0.7994], ["H", "1a", 0.2962, 0.3791, 0.217], ["H", "1a", 0.4366, 0.3867, 0.379], ["H", "1a", 0.7936, 0.3356, 0.1704], ["H", "1a", 0.9391, 0.33, 0.0103], ["Si", "1a", 0.4286, 0.3851, 0.8073], ["Si", "1a", 0.5089, 0.8082, 0.0793], ["Si", "1a", 0.9305, 0.3687, 0.5957], ["Si", "1a", 0.9962, 0.7742, 0.5921], ["O", "1a", 0.0319, 0.1793, 0.4408], ["O", "1a", 0.1127, 0.4141, 0.7668], ["O", "1a", 0.3173, 0.8252, 0.6113], ["O", "1a", 0.3307, 0.8384, 0.2468], ["O", "1a", 0.3727, 0.9137, 0.9687], ["O", "1a", 0.457, 0.43, 0.2885], ["O", "1a", 0.4536, 0.2076, 0.858], ["O", "1a", 0.5337, 0.5772, 0.9658], ["O", "1a", 0.612, 0.3544, 0.64], ["O", "1a", 0.8112, 0.8936, 0.1378], ["O", "1a", 0.8403, 0.9011, 0.7698], ["O", "1a", 0.869, 0.8131, 0.4351], ["O", "1a", 0.9568, 0.2873, 0.1012], ["O", "1a", 0.9549, 0.5461, 0.54]], "relaxed_in": "r²SCAN", "starting_structure": "a measured one from the Crystallography Open Database"}, "values": {"static_permittivity": 4.81, "electronic_permittivity": 2.31, "ionic_permittivity": 2.5, "refractive_index": 1.52, "principal_refractive_indices": [1.51, 1.52, 1.526], "birefringence": 0.016, "reflectance_below_the_gap": 0.042, "electronic_polarisability_Å3_per_formula_unit": 10.6, "static_permittivity_tensor": [[5.03, 0.08, 0.04], [0.08, 4.56, -0.06], [0.04, -0.06, 4.84]], "electronic_permittivity_tensor": [[2.33, 0, 0], [0, 2.29, -0.01], [0, -0.01, 2.3]], "born_charges_e": [{"site": "Li1", "mean": 1.02, "tensor": [[1.05, 0.01, -0.05], [-0.01, 0.98, -0.04], [0, -0.04, 1.03]]}, {"site": "Li2", "mean": 1.02, "tensor": [[1.05, 0.01, 0], [-0.01, 0.98, -0.06], [0.03, -0.06, 1.04]]}, {"site": "Al1", "mean": 2.71, "tensor": [[2.62, -0.18, 0.12], [0.08, 2.6, 0.02], [-0.17, 0.03, 2.89]]}, {"site": "Al2", "mean": 2.66, "tensor": [[2.69, -0.03, 0.19], [-0.01, 2.8, -0.01], [-0.14, -0.09, 2.49]]}, {"site": "H1", "mean": 0.56, "tensor": [[0.74, 0.03, 0.24], [0.02, 0.35, 0.04], [0.23, 0.04, 0.59]]}, {"site": "H2", "mean": 0.44, "tensor": [[0.44, -0.03, 0.02], [-0.04, 0.4, -0.03], [0.03, -0.03, 0.48]]}, {"site": "H3", "mean": 0.56, "tensor": [[0.74, -0.03, -0.25], [-0.02, 0.35, 0.04], [-0.24, 0.05, 0.58]]}, {"site": "H4", "mean": 0.43, "tensor": [[0.44, 0.04, -0.02], [0.05, 0.39, -0.03], [-0.03, -0.02, 0.46]]}, {"site": "Si1", "mean": 3.23, "tensor": [[3.28, -0.01, -0.21], [0.09, 3.38, 0.09], [0.28, 0.11, 3.04]]}, {"site": "Si2", "mean": 3.14, "tensor": [[3.05, 0.19, -0.08], [-0.06, 3.04, 0.03], [0.15, 0.1, 3.33]]}, {"site": "Si3", "mean": 3.23, "tensor": [[3.31, 0, 0.18], [-0.08, 3.37, 0.01], [-0.27, 0.14, 3.0]]}, {"site": "Si4", "mean": 3.08, "tensor": [[3.07, 0.03, -0.16], [0.02, 3.26, -0.01], [0.13, -0.14, 2.9]]}, {"site": "O1", "mean": -1.68, "tensor": [[-1.2, 0.09, 0.08], [0.11, -1.93, -0.71], [0.21, -0.72, -1.9]]}, {"site": "O2", "mean": -1.68, "tensor": [[-2.26, 0.26, -0.67], [0.27, -1.19, 0.2], [-0.62, 0.15, -1.58]]}, {"site": "O3", "mean": -1.66, "tensor": [[-2.18, -0.19, -0.32], [-0.24, -1.22, -0.09], [-0.3, -0.06, -1.57]]}, {"site": "O4", "mean": -1.68, "tensor": [[-1.95, 0.05, 0.55], [0.08, -1.2, 0.15], [0.59, 0.19, -1.89]]}, {"site": "O5", "mean": -1.68, "tensor": [[-1.46, 0.14, -0.04], [0.17, -1.8, 0.65], [-0.02, 0.61, -1.77]]}, {"site": "O6", "mean": -0.94, "tensor": [[-1.07, 0.07, -0.04], [0.08, -0.78, -0.08], [-0.02, -0.1, -0.98]]}, {"site": "O7", "mean": -1.69, "tensor": [[-1.23, 0.1, 0], [0.12, -2.67, 0.03], [-0.03, 0.05, -1.17]]}, {"site": "O8", "mean": -1.71, "tensor": [[-1.1, -0.1, -0.08], [-0.11, -2.06, -0.88], [-0.21, -0.93, -1.97]]}, {"site": "O9", "mean": -1.69, "tensor": [[-2.3, -0.24, 0.68], [-0.27, -1.19, 0.21], [0.62, 0.18, -1.59]]}, {"site": "O10", "mean": -1.68, "tensor": [[-2.13, -0.17, -0.49], [-0.2, -1.19, 0.07], [-0.54, 0.09, -1.71]]}, {"site": "O11", "mean": -1.66, "tensor": [[-1.98, 0.18, 0.43], [0.21, -1.22, -0.15], [0.41, -0.1, -1.79]]}, {"site": "O12", "mean": -1.67, "tensor": [[-1.45, -0.01, -0.13], [-0.02, -1.73, 0.65], [-0.15, 0.62, -1.83]]}, {"site": "O13", "mean": -0.94, "tensor": [[-1.08, -0.08, 0.05], [-0.08, -0.78, -0.09], [0.02, -0.11, -0.97]]}, {"site": "O14", "mean": -1.72, "tensor": [[-1.13, -0.14, -0.01], [-0.15, -2.92, 0], [0.03, 0.04, -1.1]]}], "infrared_active_frequencies_cm-1": [52, 70, 83, 99, 109, 115, 126, 140, 159, 166, 193, 206, 217, 223, 249, 256, 257, 284, 290, 296, 309, 320, 330, 338, 346, 359, 389, 398, 398, 401, 414, 428, 439, 442, 447, 457, 470, 479, 487, 505, 514, 536, 542, 552, 565, 615, 625, 675, 687, 692, 702, 711, 726, 740, 757, 788, 836, 960, 965, 969, 976, 983, 1016, 1022, 1084, 1104, 1111, 1139, 1173, 1646, 1665, 3449, 3550, 3737, 3757], "permittivity_that_each_adds": [0.01, 0.04, 0.04, 0.11, 0.09, 0.03, 0.0, 0.05, 0.0, 0.01, 0.03, 0.01, 0.04, 0.02, 0.01, 0.01, 0.01, 0.01, 0.03, 0.03, 0.05, 0.1, 0.01, 0.06, 0.02, 0.01, 0.02, 0.03, 0.03, 0.01, 0.03, 0.13, 0.14, 0.03, 0.13, 0.06, 0.09, 0.03, 0.03, 0.02, 0.02, 0.02, 0.14, 0.01, 0.0, 0.01, 0.0, 0.06, 0.02, 0.01, 0.02, 0.02, 0.02, 0.01, 0.0, 0.01, 0.02, 0.02, 0.1, 0.07, 0.06, 0.03, 0.06, 0.02, 0.02, 0.08, 0.01, 0.0, 0.0, 0.0, 0.0, 0.01, 0.0, 0.0, 0.0], "other_optical_frequencies_cm-1": [], "highest_polar_longitudinal_frequency_cm-1": 3758}, "measured": ["Measured on LiAlSi2O6(H2O) (bikitaite): refractive index 1.521 (at 589 nm, middle principal value).", "Measured on LiAlSi2O6(H2O) (bikitaite): refractive index 1.523 (at 589 nm, greatest principal value)."], "ground_state": {"method": "r²SCAN", "program": "dft", "energy_above_hull_meV_per_atom": 2, "magnetic_order": "none"}, "notes_on_the_results": {"notes": ["Of the 2.50 that the ions add to the mean permittivity, 0.14 comes from the vibration at 439 cm⁻¹ (kinetic energy 39% Li, 36% O, 11% Si and 11% Al). The lowest vibration that adds 0.1 or more is at 99 cm⁻¹ (81% O and 15% H), and adds 0.11. The polar vibrations' mean frequency, weighted by what each adds and taken over inverse squares, is 261 cm⁻¹. That leaves out those under 99 cm⁻¹, which together add only 0.08.", "The lowest optical vibration's kinetic energy is 81% O and 15% Si, and the highest one's 94% H.", "The remaining notes are on the crystal's structure and ground state.", "Learned potentials relaxed some other structures of this formula and put them higher, and DFT didn't calculate them, so one may still be lower."], "on_the_method": {"known_error": "In our tests against measurements, in r²SCAN, electronic permittivities of main-group and closed-shell compounds were typically 4% too high (65 crystals), and static ones under 20 were 4% off (85, mostly measured at room temperature), but no tested crystal was molecular or hydrogen-bonded."}}, "run_times": {"this_property": ["r²SCAN DFPT Γ-point phonons, permittivity and Born charges with their ground state (26 atoms, 36 k-points, further k-points of its own for the field's response): 85 s on 16 vCPUs (AMD EPYC)."]}}